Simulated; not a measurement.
{"fragment": "IrO(CH2CHCH2)", "formula": "IrC3H5O", "face": "Ir(111)", "about": "Part of a network of reactions for the thermal atomic layer deposition of Ir on itself. The slab was cut from the crystal at rev-vdW-DF2's lattice (a = 3.859 Å), and is 11.1 Å thick, with its lowest 67% of atoms held. In rev-vdW-DF2's tests of this slab with Cl, CO and an adatom, a finer k-mesh than the energies' moved an energy of adsorption by up to 0.02 eV (1.0%), a wider cell (where the site was the same) by 0.05 eV (2.3%), and more held layers by 0.06 eV (2.9%), where the percentages are of those energies' mean size.", "method": "Plane-wave PAW DFT. rev-vdW-DF2 made the structures and vibrations, from starts that learned potentials proposed, and r²SCAN+rVV10, optB88-vdW and RPBE are single points on those structures. optB88-vdW is close kin to rev-vdW-DF2, so their agreement shows little, and RPBE has no dispersion, so it binds large fragments too weakly. A star marks what is adsorbed. Each fragment is alone in its cell on a clean face, where a film that grows is crowded and rough. Energies are electronic, with no zero-point energy unless they say so. The slab is Ir96, with its lowest 64 atoms held, in a cell of 1.03 nm² by 30 Å, with a dipole correction. Its k-mesh is 2×2 shifted for structures and 3×3 shifted for energies, which are extrapolated from a Gaussian smearing of 0.2 eV. Each energy had a search for lower electronic states. rev-vdW-DF2's also tested for a magnet, and the other methods have spin only where it found one. Free molecules and solids were relaxed in rev-vdW-DF2 too, in cells and meshes of their own, and each method has one cutoff for them and the slab. Atoms count as bonded within 1.22 times the sum of their covalent radii plus 0.1 Å, and hollows of different stacking aren't told apart. Wavenumbers are with the slab held still, so by the reduced mass the stretch of a bond to one of its atoms is too low, by up to about half where that atom is much the lighter.", "search": "The learned potential PET-MAD relaxed 112 starts, which were made by docking it at random sites. It then tried 96 changes to the lowest. Another learned potential relaxed 144 more starts. DFT relaxed 6 of the proposed structures. Its state came from none of those searches' starts, but from a second search or a saddle's descent.", "known_errors": ["Against 9 binding energies of H, O and small molecules on Ru, Rh and Ir, derived from measurements, the mean absolute error was 0.33 eV (29% of the mean size) in rev-vdW-DF2, 0.49 (43%) in r²SCAN+rVV10, 0.33 (29%) in optB88-vdW and 0.29 (25%) in RPBE. In rev-vdW-DF2, all of them were too strong. RPBE's error is mostly that of NH₃ and two alkanes, which it binds too weakly or not at all. In rev-vdW-DF2, 7 differences between them of over 0.2 eV (0.61 on average) were 25% off, and 100% had the right sign. So rev-vdW-DF2 missed our pass mark (0.2 eV and 25%, with differences under 50% off and 85% right in sign). Trends between faces are barely tested. No measured case had a halogen, a precursor or a large ligand, or was on Mo or a compound.", "In all 26 whole reactions that were checked against tabulated enthalpies (of metal halides, carbonyls and RuO₄), all four methods put the way from the gaseous precursor to the film too far uphill, by a mean 1.6 to 1.9 eV a molecule (47% to 57% of the mean size). Their spread doesn't show this error, and how it's shared among the steps is unknown.", "A random 75 early fragments were searched again, about three times as hard and from another seed. In rev-vdW-DF2 that found a state over 0.1 eV lower (3% of a mean formation energy) in 6 of them, by at most 0.8 eV. The larger ones among them had had about 50 to 65 starts on PET-MAD, where later ones have 112."], "first_starts_that_became_something_else_on_PET-MAD": {"IrHO(CH2CHCH)*": 2, "Ir(CH2CHCH2)* + O*": 1}, "formation_energy_eV": {"reaction": "Ir(solid) + 3 CH4(g) + H2O(g) → IrO(CH2CHCH2)* + 4.5 H2(g)", "rev-vdW-DF2": 3.5, "r²SCAN+rVV10": 3.74, "optB88-vdW": 3.38, "RPBE": 4.73, "range": "1.35 eV, 35% of their mean size (0.36 eV without RPBE)", "signs": "agree"}, "in_rev-vdW-DF2": {"bonded": "Ir to 3 Ir; C to 1 Ir (×2)", "bonds_to_the_slab_Å": {"Ir1–Ir(s)": [2.46, 2.49, 2.99], "C2–Ir(s)": [2.13], "C5–Ir(s)": [2.17]}, "own_bonds_Å": {"C2–C5": 1.5, "Ir1–C7": 2.08, "C5–C7": 1.49, "Ir1–O10": 1.73}, "bader_charge_e": -0.09, "bader_charges_e": {"Ir1": 0.68, "C2": -0.11, "C5": -0.07, "C7": -0.12, "O10": -0.64}, "work_function_eV": {"clean": 5.75, "with_it": 5.38}, "d_band_centre_of_the_bonded_atoms_when_clean_eV": -2.13, "largest_move_of_a_slab_atom_Å": 0.16, "wavenumbers_cm-1": "55 81 88 130 138 149 156 238 345 422 501 588 685 726 884 908 954 989 1037 1079 1090 1164 1298 1376 1390 2904 2945 2955 2977 3014", "poses_and_their_eV_above_it_on_the_structures_mesh": [["Ir to 3 Ir; C to 1 Ir (×2)", 0.0], ["Ir to 3 Ir; C to 1 Ir; O to 1 Ir", 0.07], ["Ir to 4 Ir; C to 1 Ir (×2); O to 1 Ir", 0.09], ["Ir to 3 Ir; C to 1 Ir (×2)", 0.12], ["Ir to 3 Ir; O to 2 Ir", 0.14], ["Ir to 3 Ir; O to 1 Ir", 0.23]], "structure_Å": "Ir1 0.00 0.00 2.06; C2 -1.04 4.17 2.17; H3 -0.60 5.07 2.62; H4 -2.04 3.98 2.58; C5 -0.14 2.97 2.22; H6 0.89 3.24 2.49; C7 -0.62 1.77 2.96; H8 -0.17 1.68 3.97; H9 -1.72 1.72 3.02; O10 0.10 -1.18 3.31; Ir(s) 1.48 -0.09 0.06; Ir(s) 0.04 2.31 0.16; Ir(s) -1.43 -0.09 0.06; Ir(s) -1.32 4.65 0.11"}, "run_times": ["a search for a fragment's poses with the learned potential PET-MAD (106 atoms): 1,056 s on 16 vCPUs (AMD EPYC).", "relaxations with a learned potential, and not DFT (106 atoms): 23 s on one shared H100.", "rev-vdW-DF2 relaxation of a slab, 7 runs (96 to 106 atoms): 58 to 521 s each on 16 vCPUs (AMD EPYC).", "rev-vdW-DF2 single point on a slab, with a search for lower electronic states, 4 runs (96 to 106 atoms): 37 to 746 s each on 16 vCPUs (AMD EPYC).", "r²SCAN+rVV10 single point on a slab, with a search for lower electronic states, 2 runs (96 to 106 atoms): 276 to 361 s each on 16 vCPUs (AMD EPYC).", "optB88-vdW single point on a slab, with a search for lower electronic states, 2 runs (96 to 106 atoms): 70 to 144 s each on 16 vCPUs (AMD EPYC).", "RPBE single point on a slab, with a search for lower electronic states, 2 runs (96 to 106 atoms): 52 to 114 s each on 16 vCPUs (AMD EPYC).", "rev-vdW-DF2 force constants of an adsorbate by finite differences in the DFT code, 2 runs (106 atoms): 1,137 to 1,281 s each on 16 vCPUs (AMD EPYC)."]}